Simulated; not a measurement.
{"material": "amorphous Fe₅₇B₂₀Hf₁₃W₁₀", "nominal_atomic_percent": {"B": 20.0, "Fe": 57.0, "Hf": 13.0, "W": 10.0}, "how_its_cells_were_made": "The learned potential PET-OMat-S 1.0 cooled 4 melts of about 100 atoms (starting temperature 4400 to 4500 K) at 120 K/ps, with its pressure corrected to DFT's, to 45% of their starting temperature, and then to 300 K in a few ps. VASP, in r²SCAN at one k-point, with collinear spin from a ferromagnetic start, then relaxed each glass's atoms and volume at 0 K. So fast a quench leaves more disorder than a real glass has, and the composition may really crystallise or unmix.", "cell": "Number 4 of 4. One cell's values scatter about the glass's.", "atoms_in_the_cell": {"B": 20, "Fe": 57, "Hf": 13, "W": 10}, "structure": {"method": "A learned potential's quench, relaxed in r²SCAN by VASP.", "cubic_cell_side_angstrom": 10.667, "positions_angstrom": {"B": [[5.23, 7.53, 4.67], [6.58, 3.85, 8.09], [7.08, 8.16, 4.43], [5.44, 4.57, 0.47], [2.86, 9.82, 9.57], [5.73, 8.21, 1.43], [8.48, 3.92, 3.09], [9.4, 8.29, 8.31], [6.16, 2.88, 0.81], [4.89, 2.63, 4.39], [7.99, 1.65, 4.9], [7.58, 5.23, 3.87], [10.46, 0.46, 3.68], [1.14, 8.07, 0.83], [9.13, 6.79, 9.18], [1.44, 4.95, 5.12], [3.15, 2.4, 3.75], [4.59, 5.19, 2.11], [10.22, 10.64, 10.61], [4.42, 5.31, 6.39]], "Fe": [[1.41, 2.69, 10.12], [1.16, 10.4, 5.43], [8.83, 7.13, 4.32], [4.65, 3.1, 2.27], [4.63, 1.64, 7.85], [1.92, 0.37, 3.24], [7.37, 3.78, 10.01], [8.6, 0.23, 1.25], [9.63, 0.66, 5.93], [0.1, 9.75, 1.78], [0.49, 7.03, 8.34], [0.67, 6.0, 3.46], [0.22, 2.76, 8.07], [9.4, 8.54, 10.45], [4.63, 6.59, 0.67], [6.5, 10.24, 8.19], [6.07, 8.86, 6.03], [6.68, 4.45, 2.1], [0.06, 9.33, 7.17], [2.33, 2.28, 1.8], [0.04, 1.48, 1.69], [2.48, 5.84, 7.29], [4.35, 0.75, 3.17], [5.65, 9.23, 3.4], [9.8, 4.68, 9.19], [4.05, 7.16, 2.95], [10.29, 7.42, 2.07], [0.87, 9.16, 9.77], [7.3, 7.83, 8.35], [7.05, 1.84, 8.3], [0.03, 6.49, 10.64], [0.45, 4.71, 6.95], [4.13, 10.1, 7.56], [2.59, 7.26, 9.85], [7.02, 3.4, 4.58], [2.29, 8.58, 7.8], [3.13, 3.8, 5.71], [7.22, 9.37, 10.53], [5.1, 4.96, 4.24], [1.58, 0.48, 0.15], [2.91, 3.38, 8.19], [6.9, 1.19, 10.5], [5.87, 10.37, 1.45], [9.28, 2.17, 3.58], [10.35, 9.07, 4.07], [5.09, 3.15, 9.55], [8.73, 5.77, 2.21], [6.4, 6.71, 3.04], [3.19, 6.36, 5.0], [9.3, 6.45, 6.97], [7.75, 5.45, 8.41], [2.19, 6.4, 1.46], [8.37, 2.86, 1.33], [3.37, 1.36, 5.58], [5.41, 3.47, 6.46], [1.51, 5.0, 9.43], [1.74, 8.19, 3.17]], "Hf": [[6.01, 0.77, 5.7], [0.15, 4.18, 1.54], [7.27, 6.51, 0.17], [4.97, 8.59, 9.68], [3.26, 9.26, 1.39], [4.98, 5.56, 8.8], [1.77, 0.7, 7.95], [3.51, 9.34, 4.87], [0.84, 7.34, 5.67], [6.81, 6.08, 6.02], [8.57, 3.23, 6.75], [4.11, 1.09, 10.59], [0.87, 2.51, 4.81]], "W": [[3.18, 4.29, 0.39], [2.66, 4.53, 3.17], [4.35, 7.53, 6.95], [8.17, 10.29, 3.96], [6.71, 1.65, 2.83], [8.94, 10.49, 8.73], [8.45, 8.88, 6.25], [9.7, 4.84, 4.73], [9.51, 2.09, 9.98], [7.97, 8.47, 2.15]]}}, "density": {"method": "The volume that VASP's r²SCAN gave after the learned potential's quench.", "known_error": "Against 31 measured amorphous metals it was 3% high on average, and its root-mean-square error in a change was 9%.", "g_per_cm3": 10.3}}